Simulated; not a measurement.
{"subject": "Diffusion of one W adatom on one layer of pseudomorphic W on Ta(110)", "series": ["Adatoms on one layer of pseudomorphic W on Ta(110), in which the adatom changes", "W adatoms on Ta(110), with a pseudomorphic cap beneath them, in which the cap changes"], "substrate": "The cell has Ta₄₈W₁₆ and one adatom, in 11.41 × 11.41 Å at 109°, and is 22.5 Å high. It was cut from the bcc crystal (a = 3.294 Å in r²SCAN+rVV10), with close-packed rows along x, and its lowest 32 atoms are held. The added element's arrangement is a chosen model, begun on the sites that continue the metal's own stacking, and wasn't compared with others, such as mixed, clustered or misfitted ones. The clean slab was relaxed in each semilocal method, also from one random shake, which found nothing lower by over 0.02 eV. No other reconstruction was tried, whatever the real face does.", "method": {"r²SCAN+rVV10": "Plane-wave PAW in the DFT code, with a cutoff of 450 eV (the middle of a smooth one), 3 × 3 k-points centred on Γ, Gaussian smearing of 0.15 eV extrapolated to zero, and a dipole correction. Sites and saddles were run without spin, unless a test of each found a lower magnetic state. Each site and saddle is converged to 0.03 eV/Å on DFT's own forces, and each saddle's DFT curvature along its path is negative or nearly zero, unless a doubt says otherwise. Forces had an SCF tolerance of 1e-6 eV an atom, which is looser than the default. Each energy had the default, and the program's search for lower electronic states.", "PBEsol": "Converged in the same way at its own lattice constant (-0.4%), with a cutoff of 420 eV. Its points began at r²SCAN+rVV10's, and it had no search of its own for other sites or paths.", "RPBE": "Converged in the same way at its own lattice constant (+1.4%), with a cutoff of 420 eV. Its points began at r²SCAN+rVV10's, and it had no search of its own for other sites or paths.", "search": "The learned potential PET-MAD-S v1.6.0 and then PET-OMat-S v1.0.0, corrected to this case's 15 r²SCAN+rVV10 points, proposed the structures. From 6 unlike places it found 1 site and traced 2 paths between sites, and 1 exchange with one surface atom, of which DFT followed the lowest if it came within about 0.6 eV of the hops. Every energy here is DFT's, but which sites a saddle joins, and the stability of each point in other directions, rest on that corrected potential. An exchange that DFT didn't follow can still end far below the adatom's lowest site.", "left_out": "The energies have no zero-point or thermal part, and no spin–orbit coupling. The cell is neutral, and the surface has no defects but those named."}, "known_errors": ["No measurement on a strained, capped, alloyed or partly covered metal was compared. Against 87 measured barriers on flat faces, mostly of metals, r²SCAN+rVV10's median error is 26% (0.08 eV), more often too high than too low, which misses our mark of 20%. Between cases that share an adatom or a substrate and differ by over 0.1 eV, it has the right order in 169 of 186 pairs, with a mean error of 47% of the mean difference. The measurements have errors too, and those of different laboratories sometimes differ severalfold. On the 67 that all three have, the median errors are 25% in r²SCAN+rVV10, 26% in PBEsol and 19% in RPBE.", "Against 26 measured adsorption energies of metal atoms, nearly all on metals, r²SCAN+rVV10's median error is 26% (0.53 eV; always guessing the measured median gives 15%), and it binds too strongly in 21. That misses our mark of 10%.", "A harder search from other starts, begun on another potential, was made for 24 random cases of this sort. It changed none of 31 barriers by over 0.03 eV, and 2 more had a value in only one of the searches. Rearranged structures are only met by chance, and it met one over 0.1 eV below the usual search's lowest in 1 of those cases. In one its lowest site was 1.6 eV (20%) higher.", "In 15 random cases on flat metals, two more layers with a finer k-mesh and more vacuum changed barriers by a mean of 0.01 eV (2% of their mean size) and at most 0.03 eV, and adsorption energies by a mean of 0.04 eV (1% or less of their mean size) and at most 0.14 eV. In 1 case the larger cell gave no barrier. In one more the two cells' lowest sites were unlike structures, 2.8 eV apart.", "In 11 random cases on flat metals, a wider cell changed barriers by a mean of 0.01 eV (3% of their mean size) and at most 0.07 eV, and adsorption energies by a mean of 0.04 eV (1% of their mean size) and at most 0.11 eV. In one more the two cells' lowest sites were unlike structures, 1.1 eV apart."], "meanings": "An adsorption energy is from the clean slab and the free atom, and is negative where the atom binds. A barrier for hopping is the highest saddle on the lowest route that was found from the adatom's lowest site to a copy of it, less that site's energy. A structure counts as rearranged, and not as a site, if an atom of the slab has left its place, or if the adatom lies over 2 Å below where it would touch the slab from above (by covalent radii).", "energies_eV": {"barrier for hopping, in the easiest direction": {"r²SCAN+rVV10": 1.197, "PBEsol": 1.208, "RPBE": 1.125}, "adsorption energy": {"r²SCAN+rVV10": -6.92, "PBEsol": -7.7, "RPBE": -6.462}}, "agreement_between_methods": ["The barrier for hopping spans 0.083 eV among these 3 methods, or 7% of their mean size.", "The adsorption energy spans 1.238 eV among these 3 methods, or 18% of their mean size.", "They agree on the sign of each energy that more than one of them gives."], "rates_per_second": {"about": "At 25, 100, 250 and 400 °C, for crossing one copy of that saddle from the site that its barrier counts from, by transition-state theory with no tunnelling or recrossing. Every method takes r²SCAN+rVV10's prefactors, which treat the adatom alone, on a held slab, as a quantum harmonic oscillator. The prefactors haven't been checked against measurements, and an error of 0.1 eV in a barrier changes a rate 49-fold at 25 °C and 5.6-fold at 400 °C.", "hopping, in the easiest direction": {"prefactor": "2.8e12, 2.8e12, 2.8e12, 2.8e12 (from vibrations of 3.0, 4.4 and 4.4 THz at the site, and 3.6 and 5.6 THz across the saddle)", "r²SCAN+rVV10": "1.6e-8, 1.9e-4, 8.2e0, 3.0e3", "PBEsol": "1.1e-8, 1.3e-4, 6.4e0, 2.5e3", "RPBE": "2.7e-7, 1.8e-3, 4.0e1, 1.1e4", "fastest_over_slowest": "25, 13, 6.3, 4.2"}}, "routes_in_r²SCAN+rVV10": {"barrier for hopping, in the easiest direction": "Routes of this height span the whole plane. On the corrected potential one of them has 1 move, of 2.9 Å, and advances by (2.9, 0.0) Å."}, "sites_and_saddles_in_r²SCAN+rVV10": {"lowest site": {"place": "a long bridge (the lattice's own site)", "nearest_neighbours_A": "2 W at 2.45, 2 W at 2.65", "height_over_the_clean_slab's_outermost_atom_A": 1.35, "most_displaced_atom_of_the_slab": "W, by 0.41 Å", "adatom's_Bader_charge_e": -0.36, "adatom's_Hirshfeld_moment_muB": 0.0, "change_in_the_work_function_eV": -0.3, "atoms_around_the_adatom_A": "W 0.00 0.00 0.00; W 1.19 1.68 -1.33; W -1.19 -1.68 -1.33; W 1.89 -1.33 -1.29; W -1.89 1.33 -1.29; Ta 0.00 0.00 -3.29"}, "saddle of the hop": {"energy_over_the_lowest_site_eV": 1.197, "place": "a short bridge", "nearest_neighbours_A": "2 W at 2.38", "height_over_the_clean_slab's_outermost_atom_A": 1.8, "most_displaced_atom_of_the_slab": "W, by 0.17 Å", "adatom's_Bader_charge_e": -0.18, "adatom's_Hirshfeld_moment_muB": 0.0, "change_in_the_work_function_eV": -0.42, "adatom's_rough_share_of_the_motion_along_the_path": 0.92, "atoms_around_the_adatom_A": "W 0.00 0.00 0.00; W 1.55 -0.02 -1.80; W -1.56 0.02 -1.80; W 0.44 2.56 -1.70; W -0.45 -2.56 -1.70; W 2.42 -2.70 -1.77; W -2.42 2.70 -1.77; Ta 0.45 -1.36 -3.92; Ta -0.45 1.36 -3.92"}}, "clean_surface": {"work_function_eV": {"r²SCAN+rVV10": 4.83, "PBEsol": 4.79, "RPBE": 4.54}, "top_layer's_d_band_centre_from_the_Fermi_level_eV": {"r²SCAN+rVV10": {"W": 0.43}}}, "free_atom": {"moment_muB": {"r²SCAN+rVV10": 6.0, "PBEsol": 6.0, "RPBE": 6.0}, "note": "Each is that method's lowest state, while the real atom has 4 unpaired electrons (by ASE's table)."}, "run_times": ["r²SCAN+rVV10 relaxation of a bulk metal in the DFT code (1 atoms): 12 s on 8 vCPUs (AMD EPYC).", "r²SCAN+rVV10 relaxation of a clean slab (64 atoms): 680 s on 16 vCPUs (AMD EPYC).", "search for sites and paths on the learned potential PET-MAD-S v1.6.0 (65 atoms): 177 s on 8 vCPUs (AMD EPYC).", "r²SCAN+rVV10 single points that steer the search in the DFT code, 3 runs (65 atoms): 137 to 429 s each on 16 vCPUs (AMD EPYC, Intel Xeon).", "search for sites and paths on the learned potential PET-OMat-S v1.0.0, corrected to the DFT points so far, 2 runs (65 atoms): 130 to 165 s each on 8 vCPUs (AMD EPYC, Intel Xeon).", "r²SCAN+rVV10 points that settle a minimum, and its search for lower states, in the DFT code (65 atoms): 2,778 s on 16 vCPUs (AMD EPYC 9755).", "r²SCAN+rVV10 points that settle a saddle, and its search for lower states, in the DFT code (65 atoms): 1,672 s on 16 vCPUs (Intel Xeon).", "r²SCAN+rVV10 single point of a clean slab, with the search for lower states, in the DFT code (64 atoms): 1,099 s on 16 vCPUs (Intel Xeon).", "r²SCAN+rVV10 states of a free atom in the DFT code (1 atoms): 31 s on 8 vCPUs (AMD EPYC).", "r²SCAN+rVV10 single points for the adatom's vibrations in the DFT code, 2 runs (65 atoms): 476 to 786 s each on 16 vCPUs (AMD EPYC, AMD EPYC 9755).", "PBEsol relaxation of a bulk metal in the DFT code (1 atoms): 8 s on 8 vCPUs (AMD EPYC).", "PBEsol relaxation of a clean slab, 2 runs (64 atoms): 30 to 400 s each on 16 vCPUs (AMD EPYC).", "PBEsol single point of a clean slab, with the search for lower states, in the DFT code (64 atoms): 2,196 s on 16 vCPUs (Intel Xeon).", "PBEsol states of a free atom in the DFT code (1 atoms): 13 s on 8 vCPUs (AMD EPYC).", "PBEsol points that settle a minimum, and its search for lower states, in the DFT code (65 atoms): 1,131 s on 16 vCPUs (Intel Xeon).", "PBEsol points that settle a saddle, and its search for lower states, in the DFT code (65 atoms): 384 s on 16 vCPUs (AMD EPYC).", "RPBE relaxation of a bulk metal in the DFT code (1 atoms): 9 s on 8 vCPUs (AMD EPYC).", "RPBE relaxation of a clean slab, 2 runs (64 atoms): 34 to 416 s each on 16 vCPUs (AMD EPYC).", "RPBE single point of a clean slab, with the search for lower states, in the DFT code (64 atoms): 494 s on 16 vCPUs (AMD EPYC).", "RPBE states of a free atom in the DFT code (1 atoms): 13 s on 8 vCPUs (AMD EPYC).", "RPBE points that settle a minimum, and its search for lower states, in the DFT code (65 atoms): 483 s on 16 vCPUs (AMD EPYC).", "RPBE points that settle a saddle, and its search for lower states, in the DFT code (65 atoms): 858 s on 16 vCPUs (Intel Xeon)."]}